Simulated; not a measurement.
{"formula": "Ba2AgGa4Sn3", "space_group": "P-4m2", "property": "plasma frequency and Fermi velocity", "method": {"name": "r²SCAN", "program": "The DFT code and BoltzTraP2 26.3.1", "known_error": "In our tests on 28 metals, its plasma frequencies missed the measured ones by 13% in the median and were mostly too high, most of all in the magnets Fe and FeSn, at 1.7 and 2.6 times the measured."}, "notes": ["BoltzTraP2 interpolated the bands from 528 irreducible k-points. The sums over the Fermi surface are at 300 K, without spin–orbit coupling. The plasma frequency is Drude's, unscreened. All electrons are taken to have one mean free path λ, which isn't calculated. Correlations that make electrons heavier are left out."], "values": {"plasma_frequency_eV": 3.56, "rms_fermi_velocity_1e5_m_per_s": 5.36, "resistivity_times_mean_free_path_1e-16_ohm_m2": 25.1, "lowest_plasma_frequency_eV": 1.59, "highest_plasma_frequency_eV": 4.21, "resistivity_times_mean_free_path_along_best_axis_1e-16_ohm_m2": 19.1, "resistivity_times_mean_free_path_along_worst_axis_1e-16_ohm_m2": 68.2}, "structure": {"cell": {"a": 4.886, "c": 10.956}, "sites": [["Ba", "2g", 0, 0.5, 0.249], ["Ag", "1a", 0, 0, 0], ["Ga", "1c", 0.5, 0.5, 0.5], ["Ga", "1d", 0, 0, 0.5], ["Ga", "2g", 0, 0.5, 0.8773], ["Sn", "1b", 0.5, 0.5, 0], ["Sn", "2g", 0, 0.5, 0.627]], "relaxed_in": "r²SCAN", "starting_structure": "a calculated one from the Alexandria database"}, "ground_state": {"method": "r²SCAN", "program": "dft", "energy_above_hull_meV_per_atom": 64, "magnetic_order": "none"}, "notes_on_the_results": {"notes": ["The plasma frequency is 4.21 eV in the ab plane and 1.59 along c, with a root mean square of 3.56. On their own k-mesh, these sums have 0.44 states per eV and atom at the Fermi level.", "The resistivity times λ is 19.1 × 10⁻¹⁶ Ω m² in the ab plane and 68.2 along c, with a harmonic mean of 25.1."]}, "run_times": {"this_property": ["r²SCAN single point with band energies (10 atoms, 192 k-points, bands at 40 k-points): 25 s on 4 vCPUs (AMD EPYC).", "r²SCAN single point with band energies, 6 runs (10 atoms, 192 k-points): from 12 s (bands at 90 k-points) to 43 s (bands at 320 k-points) on 16 vCPUs, summing to 3.2 min.", "BoltzTraP2, band interpolation and Boltzmann transport, 4 runs (10 atoms, 5 bands): from 3 s (40 irreducible k-points) to 7 s (528 irreducible k-points) on 4 vCPUs (AMD EPYC), summing to 20 s.", "Together these used 55 vCPU-minutes."]}}